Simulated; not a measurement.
{"formula": "Ba2PdIr3O12", "space_group": "R-3m", "property": "plasma frequency and Fermi velocity", "method": {"name": "r²SCAN", "program": "The DFT code and BoltzTraP2 26.3.1", "known_error": "In our tests on 28 metals, its plasma frequencies missed the measured ones by 13% in the median and were mostly too high, most of all in the magnets Fe and FeSn, at 1.7 and 2.6 times the measured."}, "notes": ["BoltzTraP2 interpolated the bands from 251 irreducible k-points. The sums over the Fermi surface are at 300 K, without spin–orbit coupling, averaged over magnetic domains. The plasma frequency is Drude's, unscreened. All electrons are taken to have one mean free path λ, which isn't calculated. Correlations that make electrons heavier are left out.", "These are the figures of the magnetic order that is given, and can change much with that order.", "The remaining notes are on the crystal's structure and ground state.", "Without a U, r²SCAN can turn an insulating oxide or halide with moments into a metal.", "The magnetic orders were compared without spin–orbit coupling, which is strong on Ir, and can change which is lowest.", "r²SCAN can give a metal moments that are too large, or that the real one lacks, and can choose the wrong order."], "caution": "The crystal's structure or ground state is in some doubt; see the notes after the results.", "structure": {"cell": {"a": 7.114, "c": 16.777}, "sites": [["Ba", "6c", 0, 0, 0.3827], ["Pd", "3a", 0, 0, 0], ["Ir", "9d", 0.5, 0, 0.5], ["O", "18h", 0.1398, 0.8602, 0.1832], ["O", "18h", 0.1451, 0.8549, 0.9452]], "relaxed_in": "r²SCAN", "starting_structure": "a calculated one from the Alexandria database"}, "values": {"plasma_frequency_eV": 1.34, "rms_fermi_velocity_1e5_m_per_s": 1.86, "resistivity_times_mean_free_path_1e-16_ohm_m2": 54.3, "lowest_plasma_frequency_eV": 1.14, "highest_plasma_frequency_eV": 1.67, "resistivity_times_mean_free_path_along_best_axis_1e-16_ohm_m2": 37.5, "resistivity_times_mean_free_path_along_worst_axis_1e-16_ohm_m2": 70.0, "spin_polarisation_of_current_percent": 8}, "ground_state": {"method": "r²SCAN", "program": "dft", "energy_above_hull_meV_per_atom": 35, "magnetic_order": "ferrimagnetic"}, "notes_on_the_results": {"notes": ["The plasma frequency is 1.14 eV in the ab plane and 1.67 along c, with a root mean square of 1.34.", "The resistivity times λ is 70.0 × 10⁻¹⁶ Ω m² in the ab plane and 37.5 along c, with a harmonic mean of 54.3.", "The mean plasma frequency is 0.99 eV for the spin of the positive moments and 0.91 eV for the spin of the negative moments, which add in squares. In these sums the two spins have 0.12 and 0.15 states per eV and atom, with root-mean-square velocities of 2.02 and 1.71 × 10⁵ m/s. With one relaxation time, the current's spin polarisation is 8%, in favour of the spin of the positive moments.", "The remaining notes are on the crystal's structure and ground state.", "In its magnetic order, a distortion strains the crystal by up to 0.3% and shifts atoms by up to 0.07 Å, which is averaged out in the structure that is given.", "Spin–orbit coupling takes the ground state's density of states at the Fermi level from 0.29 to 0.37 per eV per atom.", "Spin–orbit coupling takes the ground state's largest spin moment from 0.40 to 0.21 μB."]}, "run_times": {"this_property": ["r²SCAN single point with band energies, 3 runs (18 atoms, 484 k-points, spin-polarised): from 42 s (bands at 95 k-points) to 84 s (bands at 251 k-points) on 16 vCPUs (AMD EPYC), summing to 3.3 min.", "BoltzTraP2, band interpolation and Boltzmann transport, 2 runs (18 atoms, 13 bands): 6 s (95 irreducible k-points) and 6 s (251 irreducible k-points) on 4 vCPUs (AMD EPYC).", "Together these used 54 vCPU-minutes."]}}